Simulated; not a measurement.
{"formula": "Zr2TiNb", "space_group": "P4/mmm", "property": "magnetic ground state among collinear orders", "method": {"name": "r²SCAN", "program": "dft", "known_error": "On metals with no moment on V to Ni or in an f shell in our tests, it told rightly whether a magnet has a net moment or is an antiferromagnet in 4 of 7, gave moments to 7 of 18 that have no magnetic order, and made weak magnets' moments several times too large. Its competing phases and elements may have used any of our builds. Put on one zero, their energies agreed within 0.13 meV per atom in nine of ten, but about one magnetic run in fifty ended in another state."}, "notes": ["The moments are spins alone, and a site's is that within a sphere whose radius is about 0.4 of its atom's shortest bond.", "r²SCAN can give a metal moments that are too large, or that the real one lacks, and can choose the wrong order."], "caution": "Some of these results are doubtful; see the notes after them.", "values": {"magnetic_order": "antiferromagnetic", "kind_of_order_is_decided_in_this_method": true, "net_moment_μB_per_formula_unit": 0.0, "site_moments_μB": {"Ti": [1.41, -1.41], "Nb": [1.14, -1.14]}, "list_of_orders": [{"order": "the ground state's order (spins opposed in all of the Nb–Ti pairs at 3.35 Å, all of the Ti–Ti pairs at 3.49 Å and none at 6.69 Å)", "energy_meV_per_magnetic_atom": -64}, {"order": "spins opposed in all of the Ti–Ti pairs at 3.49 Å and all at 6.69 Å (no moment on Nb)", "energy_meV_per_magnetic_atom": -21}, {"order": "spins opposed in all of the Nb–Ti pairs at 3.35 Å, half of the Ti–Ti pairs at 3.49 Å and none at 6.69 Å (0.6 μB on Nb)", "energy_meV_per_magnetic_atom": -7.0}, {"order": "parallel spins (1.0 μB on Ti and 0.1 μB on Nb)", "energy_meV_per_magnetic_atom": 0}]}, "structure": {"cell": {"a": 3.512, "c": 6.763}, "sites": [["Zr", "2g", 0, 0, 0.2523], ["Ti", "1c", 0.5, 0.5, 0], ["Nb", "1d", 0.5, 0.5, 0.5]], "relaxed_in": "r²SCAN", "starting_structure": "a calculated one from the Alexandria database"}, "ground_state": {"method": "r²SCAN", "program": "dft", "energy_above_hull_meV_per_atom": 98}, "notes_on_the_results": {"notes": ["By their coarse meshes of k-points, the list's energies can be several meV off.", "Spins are opposed in all of the Nb–Ti pairs at 3.38 Å and in all of the Nb–Nb pairs at 3.51 Å. The spins form alternating (112) layers, 2.0 Å apart.", "This is the lowest state found from eight collinear starts. The list's distances and energies, per Ti or Nb atom, are from rougher runs with fewer k-points, on the structure relaxed from parallel spins. With the two compared states relaxed and with the full k-points, this state lies 71 meV per Ti or Nb atom below parallel spins. The list leaves out further states, from +6.4 up."]}}